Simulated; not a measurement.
{"formula": "Ba3CrO5", "space_group": "I4/mcm", "property": "relaxed structure and formation energy", "method": {"name": "r²SCAN+U (U = 1 eV on Cr)", "program": "dft", "known_error": "On oxides and halides with a U in our tests, it missed measured formation enthalpies by 0.03 eV per atom and volumes by 1% on average. Its competing phases and elements may have used any of our builds. Put on one zero, their energies agreed within 0.13 meV per atom in nine of ten, but about one magnetic run in fifty ended in another state."}, "notes": ["A learned potential took the relaxation's first steps, and DFT finished it. No distortion of lower symmetry was looked for, except any that an order of spins or orbitals brings, so the crystal may be unstable against one.", "The hull is built from a list of measured and predicted phases of these elements, in the same method. Most of those were relaxed by a learned potential and then loosely by DFT, which in a few left the potential's cell as it was.", "The energies of the metals with a U, and of O₂, F₂ and Cl₂, each have a shift that is fitted to measured formation enthalpies.", "A label such as Ba1 counts that element's sites, in the structure's order.", "The formation energy is relative to bcc Ba, Cr's fitted energy and O₂'s fitted energy.", "Our list of phases has no other structure of this formula, so none was compared.", "In our tests on oxides, the gap in r²SCAN with a U missed measured ones by 0.5 eV on average, and was about as often too wide as too narrow.", "r²SCAN+U can choose the wrong magnetic order, or give one to a crystal that really has none."], "caution": "Some of these results are doubtful; see the notes after them.", "structure": {"cell": {"a": 7.285, "c": 11.723}, "sites": [["Ba", "4a", 0, 0, 0.25], ["Ba", "8h", 0.18, 0.68, 0], ["Cr", "4b", 0, 0.5, 0.25], ["O", "4c", 0, 0, 0], ["O", "16l", 0.1357, 0.6357, 0.3424]], "relaxed_in": "r²SCAN+U (U = 1 eV on Cr)", "before_relaxation": {"source": "a calculated one from the Materials Project", "space_group": "I4/mcm", "cell": {"a": 7.333, "c": 11.747}, "sites": [["Ba", "4a", 0, 0, 0.25], ["Ba", "8h", 0.179, 0.679, 0], ["Cr", "4b", 0, 0.5, 0.25], ["O", "4c", 0, 0, 0], ["O", "16l", 0.1353, 0.6353, 0.3421]]}}, "values": {"formation_energy_eV_per_atom": -2.796, "energy_above_hull_meV_per_atom": 0, "band_gap_eV": 1.78, "gap_is_direct": true, "least_direct_gap_eV": 1.78, "density_g_per_cm3": 5.81, "volume_Å3_per_atom": 17.28, "magnetic_order": "antiferromagnetic", "kind_of_order_is_decided_in_this_method": true, "net_moment_μB_per_formula_unit": 0.0, "dimensions_of_bonding": 3, "is_polar": false, "nearest_neighbours_Å": {"Cr–O": 1.77, "Ba–O": 2.65}, "neighbours": {"Ba1": "10 O (2 at 2.93 and 8 at 3.03 Å)", "Ba2": "8 O (2 at 2.65, 2 at 2.67 and 4 at 2.97 Å)", "Cr": "4 O at 1.77 Å [CrO₄ tetrahedron, angles 104 to 112°]", "O1": "6 Ba (4 at 2.67 and 2 at 2.93 Å)", "O2": "1 Cr at 1.77 Å and 5 Ba (1 at 2.65, 2 at 2.97 and 2 at 3.03 Å)"}, "shortest_distances_of_other_pairs_Å": {"Ba–Cr": 3.47, "Ba–Ba": 3.71}, "lowest_mixture_of_other_formulas": [{"formula": "Ba2CrO4", "space_group": "Pnma", "share_of_atoms": 0.778, "formation_energy_eV_per_atom": -2.773, "structure_is_from": "the Materials Project"}, {"formula": "BaO", "space_group": "Fm-3m", "share_of_atoms": 0.222, "formation_energy_eV_per_atom": -2.833, "structure_is_from": "the Materials Project"}], "energy_above_that_mixture_meV_per_atom": -9}, "notes_on_the_results": {"notes": ["Through its 10 O, Ba1 shares faces with 8 Ba, edges with 4 Ba and 4 Cr, and corners with 10 Ba. Through its 8 O, Ba2 shares faces with 9 Ba, edges with 2 Cr, and corners with 6 Ba and 2 Cr. Through its 4 O, Cr shares edges with 8 Ba, and corners with 4 Ba.", "The relaxed crystal is itself among the listed phases, one from the Materials Project, and the Materials Project or the COD lists a sample in its space group.", "Occupations of the d shells' natural orbitals, out of 1 for each spin, with U = 1 eV on Cr: Cr, majority 0.97 × 2, 0.37 × 2, 0.36 and minority 0.31 × 2, 0.29, 0.21, 0.20.", "The electrons with a U may settle in several states, and this is the lowest that a search found in this cell.", "The band gap is direct, at the zone-boundary point k = (0, 0, 1). The valence bands are as high at a point near k = (0.27, 0.13, 1), to within 0.01 eV. Here k is in the reciprocal axes of the conventional cell."]}, "run_times": {"relaxation_and_ground_state": ["r²SCAN+U single point, 14 runs: from 11 s (18 atoms, 32 k-points, light settings) to 59 s (18 atoms, 5×5×5 k-mesh, spin-polarised) on 4 vCPUs, summing to 7.0 min.", "r²SCAN+U single point (36 atoms, 32 k-points, spin-polarised, light settings): 20 s on 16 vCPUs (AMD EPYC).", "r²SCAN+U search for the lowest filling of the orbitals, 2 runs (18 atoms, 2×2×2 k-mesh, spin-polarised, light settings): 13 to 29 s each on 4 vCPUs (Intel Xeon).", "r²SCAN+U relaxation (18 atoms, 32 k-points, spin-polarised, 5 steps): 12 s on 16 vCPUs (AMD EPYC).", "r²SCAN+U single point with band energies, 2 runs (18 atoms, 5×5×5 k-mesh, spin-polarised): 17 s (bands at 12 k-points) and 18 s (bands at 43 k-points) on 16 vCPUs (AMD EPYC).", "Together these used 49 vCPU-minutes."]}}